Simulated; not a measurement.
{"formula": "Mg2ZnP2", "space_group": "P3m1", "property": "point defect", "of": {"defect": "Al on Zn's site"}, "method": {"name": "r²SCAN supercell at one k-point, searched from several starting structures in PBEsol, corrected for its size, and set against HSE06's band edges", "program": "VASP 6.6.1, with our DFT code for the band edges and the permittivity, and pydefect 0.10.1 for the correction"}, "notes": ["Charges from +1 to −1 were calculated, in a supercell of 50 atoms whose images lie 9.6 Å apart. There, at one mean-value k-point, away from Γ, VASP relaxed ten defect structures with PBEsol, and then, with r²SCAN, the best at each charge that the defect held. A relaxation stops, often at its first step in the second functional, once it is predicted to gain under 4 meV more in the first or 8 meV in the second, and that gain is counted. One that runs out of steps may have up to 50 meV left. The size correction (after Kumagai and Oba) uses a static permittivity of 22 to 26 by axis.", "Only the nearest neighbours are listed, so longer bonds may be left out.", "The remaining notes are on the crystal's structure and ground state.", "The gap in r²SCAN is typically 20 to 30% too narrow, by our tests."], "caution": "Some of these results are doubtful; see the notes after them.", "structure": {"cell": {"a": 4.015, "c": 6.551}, "sites": [["Mg", "1a", 0, 0, 0], ["Mg", "1b", "1/3", "2/3", 0.3596], ["Zn", "1c", "2/3", "1/3", 0.7272], ["P", "1a", 0, 0, 0.6099], ["P", "1c", "2/3", "1/3", 0.1335]], "relaxed_in": "r²SCAN", "starting_structure": "a calculated one from the Materials Project"}, "values": {"host_band_gap_eV": 1.65, "stable_charges": [1, 0], "transition_levels": [{"charges": "+1/0", "above_valence_band_eV": 1.64, "below_conduction_band_eV": 0.01, "kind": "shallow donor"}], "formation_energy_with_fermi_level_at_valence_band_top_eV": {"+1": -0.35, "0": 1.3}, "formation_energy_with_fermi_level_in_mid_gap_eV": 0.48, "growth_for_these_energies": {"favours_the_defect": "most", "chemical_potentials_from_elements_at_0_K_eV": {"Al": -0.7, "Zn": 0.0}, "in_equilibrium_with": ["the phases into which the crystal would decompose, in its place", "elemental Zn", "solid Mg₃P₂ from the Materials Project", "solid MgZn₂P₂ (structure by analogy)", "solid AlP from the Materials Project"]}}, "ground_state": {"method": "r²SCAN", "program": "our DFT code", "energy_above_hull_meV_per_atom": 15, "magnetic_order": "none"}, "notes_on_the_results": {"notes": ["Aligned by the mean electrostatic potential, HSE06's valence-band top lies 0.27 eV below r²SCAN's, and its conduction-band bottom 0.02 eV above r²SCAN's, whose gap is 1.36 eV with the supercell's settings. Unless it is said below, a deep level stays put while those edges move, so its depth changes by that edge's shift.", "The level (+1/0) is shallow: no deeper state of its electron was found by a search that began in PBEsol, and a hydrogen-like model with a calculated band mass of 0.27 free-electron masses binds it by under 0.01 eV.", "At a charge of +1, it has 4 P at 2.40 to 2.50 Å and 3 Mg at 2.96 to 2.99 Å, where Zn had 4 P at 2.44 to 2.66 Å and 3 Mg at 2.93 Å.", "These energies put the crystal 15 meV per atom above its competing phases of other formulas, which is within the functional's error, so it is taken as level with them, which narrows the chemical potentials' range or fixes them.", "At a charge of −1 the extra electrons spread widely from each of the search's usual starting structures that settled in PBEsol, whose conduction band lies too low. So four distorted starting structures were relaxed again at a k-point where that band lies 0.62 eV higher. None gave a settled structure with those electrons localised in the gap. A DX centre isn't ruled out.", "With the Fermi level less than 0.35 eV above the valence-band top its energy is below zero, so it would form until it had pushed the Fermi level back."], "on_the_method": {"known_error": "Twenty donors' levels were 0.15 eV from measured ones on average, but the seven deeper than 0.1 eV were 0.4 off and the worst 1.4; formation energies were 0.5 eV off for Schottky and Frenkel pairs, nearly all in halides, and a like calculation of neutral oxygen vacancies was 0.8 eV off."}}, "run_times": {"this_property": ["Our DFT code, r²SCAN single point (5 atoms, 144 k-points): 5 s on 4 vCPUs (AMD EPYC).", "Our DFT code, HSE06 single point with band energies (5 atoms, 196 k-points, bands at 3 k-points): 33 s on 16 vCPUs (AMD EPYC).", "Our DFT code, r²SCAN single point with band energies (5 atoms, 243 k-points, bands at 4 k-points): 6 s on 4 vCPUs (AMD EPYC).", "Our DFT code, r²SCAN DFPT Γ-point phonons, permittivity and Born charges with their ground state (5 atoms, 196 k-points, 600-point k-mesh for the density and further k-points of its own for the field's response): 52 s on 4 vCPUs (AMD EPYC 9R45).", "pydefect, finite-size charge corrections, 9 runs: 2 to 3 s each on 4 vCPUs (AMD EPYC), summing to 22 s.", "Its runs, timed or not, include those on the perfect crystal, and any on an element, but not those behind its hull of competing phases."]}}